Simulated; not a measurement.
{"formula": "TlMnCl3", "space_group": "Pnma", "property": "Bader charges", "method": {"name": "r²SCAN+U+rVV10 (U = 1.7 eV on Mn), with Bader's analysis of the density", "program": "our DFT code", "known_error": "In our tests on over 100 crystals, our DFT code's and VASP's mean charges of an element differed by 0.01 e in the median, and by about 0.3 e at most, in perchlorates, where our DFT code's match a calculation with all the electrons."}, "notes": ["A Bader charge is not an oxidation state: in a salt it's usually smaller, and in an alloy it also counts how the atoms share the space.", "Our own script averages the atoms' charges, and gives any maximum of the density on a bond between two like atoms of a non-metal or metalloid to those atoms.", "The values leave out spin–orbit coupling.", "The remaining notes are on the crystal's structure and ground state.", "In our tests on five chlorides and bromides, the gap in r²SCAN with a U was up to 1.5 eV too narrow.", "With spin–orbit coupling a gap in r²SCAN+U+rVV10 is usually too narrow, so it needn't be nearer the real one than the gap without.", "r²SCAN+U+rVV10 can choose the wrong magnetic order, or give one to a crystal that really has none."], "caution": "The crystal's structure or ground state is in some doubt; see the notes after the results.", "values": {"mean_charges_e": {"Tl": 0.76, "Mn": 1.45, "Cl": -0.74}, "mean_basin_volumes_Å3": {"Tl": 28.4, "Mn": 11.4, "Cl": 27.8}}, "structure": {"cell": {"a": 8.848, "b": 3.807, "c": 14.618}, "sites": [["Tl", "4c", 0.0643, 0.25, 0.1752], ["Mn", "4c", 0.3367, 0.25, 0.9439], ["Cl", "4c", 0.2196, 0.25, 0.7925], ["Cl", "4c", 0.3264, 0.25, 0.5022], ["Cl", "4c", 0.4758, 0.25, 0.1002]], "relaxed_in": "r²SCAN+U+rVV10 (U = 1.7 eV on Mn)", "starting_structure": "a calculated one from the Materials Project"}, "ground_state": {"method": "r²SCAN+U+rVV10", "program": "our DFT code", "energy_above_hull_meV_per_atom": 0, "magnetic_order": "antiferromagnetic", "kind_of_order_is_decided_in_this_method": false}, "notes_on_the_results": {"notes": ["The remaining notes are on the crystal's structure and ground state.", "The magnetic order is undecided, since the lowest states are too close to rank with confidence.", "The gap depends on the order: in r²SCAN+U+rVV10 and on the same k-points, another state, with a net moment of 5.0 μB per formula unit, has a gap that is 0.15 eV narrower."]}, "run_times": {"this_property": ["Our DFT code, r²SCAN+U+rVV10 single point with Bader charges (20 atoms, 84 k-points, spin-polarised): 48 s on 16 vCPUs (AMD EPYC)."]}}